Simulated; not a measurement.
{"formula": "Yb2IrGe2", "space_group": "C2/m", "property": "orbital make-up of the electronic states", "method": {"name": "r²SCAN, with Löwdin's projections of the states", "program": "our DFT code", "known_error": "In our tests on 61 crystals, our DFT code and VASP agreed within 0.05 eV on a centre and 1 point on a share nine times in ten, but another choice of orbitals often changes a share by 10 to 60% of itself, and typically moves a centre by 0.1 eV, or by 0.3 for an early metal's d and 0.7 for a metal's p."}, "notes": ["Our DFT code projects the states on free atoms' orbitals, made orthogonal by Löwdin's method, and our own script averages over energy, so counts and shares are approximate.", "A shell's centre is the mean energy of the middle 80% of its filled states, over all its element's atoms, and its marks are the means around their 10% and 90% points. Its count includes its share of the bonds, so a formally empty shell has one too.", "Energies are from the Fermi level, and states are counted down to −12 eV, or −17 for Yb 5d, Ge 4s and Ge 4p. A shell may have gaps between its marks, so its centre is a mean and needn't be a level. Weight in a distant band can pull a mark far out, and the centre too.", "Densities of states are of both spins, and are converged to about 5%, except beside narrow peaks and in dips. Those at the Fermi level are averaged over about 0.1 eV, so beside a steep edge they take in its tail.", "The rest of the states lies in shells that aren't named, such as most elements' outer s, or in no orbital, as between the atoms. Most metals' empty p shells aren't projected on, so their neighbours' counts and shares take in part of that weight.", "The d shell of Yb is wide enough to take in part of the neighbours' states, so its weight in the filled states and at the Fermi level can be too high.", "These states are calculated without spin–orbit coupling, which would split Ir 5d and Yb 4f.", "The remaining notes are on the crystal's structure and ground state.", "r²SCAN binds trivalent Yb too weakly, by about 0.6 eV for each Yb atom beyond its usual error, and divalent YbCl₂ by 0.4, in our tests against measurement. It also puts Yb's filled 4f levels too high, which narrows the gap of a compound of divalent Yb or closes it."], "caution": "The crystal's structure or ground state is in some doubt; see the notes after the results.", "structure": {"cell": {"a": 10.535, "b": 4.249, "c": 10.331, "beta": 117.07}, "sites": [["Yb", "4i", 0.0051, 0, 0.3294], ["Yb", "4i", 0.1877, 0, 0.1129], ["Ir", "4i", 0.2753, 0, 0.6598], ["Ge", "4i", 0.346, 0, 0.4442], ["Ge", "4i", 0.4822, 0, 0.1161]], "relaxed_in": "r²SCAN", "starting_structure": "a measured one from the Crystallography Open Database"}, "values": {"filled_shells": {"Yb 5d": {"electrons_per_atom": 1.9, "centre_eV": -3.43, "lower_mark_eV": -9.3, "upper_mark_eV": -0.5}, "Yb 4f": {"electrons_per_atom": 13.6, "centre_eV": -0.69, "lower_mark_eV": -1.0, "upper_mark_eV": -0.3}, "Ir 5d": {"electrons_per_atom": 8.1, "centre_eV": -2.76, "lower_mark_eV": -4.6, "upper_mark_eV": -1.0}, "Ge 4s": {"electrons_per_atom": 1.2, "centre_eV": -8.84, "lower_mark_eV": -10.4, "upper_mark_eV": -4.4}, "Ge 4p": {"electrons_per_atom": 2.8, "centre_eV": -2.93, "lower_mark_eV": -5.5, "upper_mark_eV": -0.6}}, "states_at_the_fermi_level_per_eV_per_atom": 1.63, "mean_states_per_eV_per_atom_in_ranges_from_the_fermi_level": {"−1.5 to 0 eV": 4.16, "−0.3 to 0 eV": 1.73, "0 to 0.3 eV": 0.73, "0 to 1.5 eV": 0.51}, "shares_at_the_fermi_level_percent": {"Yb 4f": 76, "Yb 5d": 8, "Ge 4p": 8, "Ir 5d": 6, "the rest": 2}, "states_at_the_fermi_level_per_eV_per_atom_of_its_element": {"Yb 5d": 0.32, "Yb 4f": 3.08, "Ir 5d": 0.52, "Ge 4s": 0.019, "Ge 4p": 0.32}}, "ground_state": {"method": "r²SCAN", "program": "our DFT code", "energy_above_hull_meV_per_atom": 0, "magnetic_order": "ferromagnetic", "kind_of_order_is_decided_in_this_method": false}, "notes_on_the_results": {"notes": ["Within 1.5 eV of the Fermi level the density of states, per eV and atom and averaged over about 0.1 eV, is highest (12.07) at −0.80 eV. It stays above half of that from −0.93 to −0.63 eV. Within 1.5 eV of the Fermi level it is lowest (0.30) at +0.90 eV.", "The remaining notes are on the crystal's structure and ground state.", "Its volume ends 5% larger than in the measured structure from which it began, which is beyond the usual error.", "The magnetic order is undecided, since the lowest states are too close to rank with confidence. DFT often gives a metal weak moments that the real one lacks, so this one's may not be real.", "Spin–orbit coupling takes the ground state's density of states at the Fermi level from 1.63 to 2.50 per eV per atom. So large a change may come from a sharp peak, and is then unreliable.", "Spin–orbit coupling takes the ground state's largest spin moment from 0.32 to 0.20 μB."]}, "run_times": {"this_property": ["Our DFT code, r²SCAN single point with density of states, with its SCF unconverged (10 atoms, 9×9×9 k-mesh, 17×17×17 k-mesh for the density of states, spin-polarised): 6.3 min on 16 vCPUs (AMD EPYC).", "Our DFT code, r²SCAN single point with density of states (10 atoms, 9×9×9 k-mesh, 17×17×17 k-mesh for the density of states, spin-polarised): 16 min on 32 vCPUs (AMD EPYC).", "Together these used 10 vCPU-hours."]}}